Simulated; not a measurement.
{"formula": "HgIn2Te4", "space_group": "I-4", "property": "relaxed structure and ground state", "method": {"name": "optB88-vdW", "program": "VASP 6.6.1", "in_general": "The crystal is relaxed with density functional theory in VASP, a plane-wave PAW code, using optB88-vdW, a nonlocal van der Waals functional, with spin. DFT starts from a learned potential's guess (PET-MAD or PET-OMat) where that lies near the starting structure, and from the starting structure too where the guess goes far. A few collinear magnetic orders are tried wherever a moment survives, and the relaxation keeps the starting symmetry unless such an order lowers it. All this is at 0 K, for perfectly ordered crystals, without zero-point energy, spin–orbit coupling or a Hubbard U. VASP gives the energies, forces and stresses, and our own optimiser moves the atoms and the cell, with the stress corrected for the finite cutoff.", "caveats": ["Spin–orbit coupling, which is left out, may narrow or close this gap. In our tests on 257 tellurides, pooled over methods from PBE and r²SCAN to hybrids and G₀W₀, it took 0.2 eV off the gap in the median, and up to 0.6.", "Two orderings of Hg and In have been reported. This is the one in I-4, and the one in I-42m is calculated apart."]}, "structure": {"cell": {"a": 6.342, "c": 12.609}, "sites": [["Hg", "2a", 0, 0, 0], ["In", "2b", 0, 0, 0.5], ["In", "2c", 0, 0.5, 0.25], ["Te", "8g", 0.2185, 0.2762, 0.6398]], "relaxed_in": "optB88-vdW", "starting_structure": "a measured one from the Crystallography Open Database", "before_relaxation": {"space_group": "I-4", "cell": {"a": 6.186, "c": 12.37}, "sites": [["Hg", "2a", 0, 0, 0], ["In", "2b", 0, 0, 0.5], ["In", "2c", 0, 0.5, 0.25], ["Te", "8g", 0.23, 0.27, 0.635]]}}, "values": {"volume_Å3_per_atom": 36.22, "density_g_per_cm3": 6.16, "formation_energy_eV_per_atom": -0.257, "band_gap_eV": 0.38, "least_direct_gap_eV": 0.38, "magnetic_order": "none"}, "measured": ["Measured at an unlisted temperature: a = 6.186 Å and c = 12.370 Å (Hahn et al., Zeitschrift für anorganische und allgemeine Chemie 279, 241, 1955; COD 1537380). The relaxed volume is 7.1% larger. In the measured cell, the relaxed fractional coordinates put every atom within 0.10 Å of its measured place."], "notes_on_the_results": {"notes": ["Relaxed HgIn₂Te₄: space group I-4, 7 atoms in the primitive cell, 36.22 Å³ per atom, 6.16 g/cm³", "Neighbours: Hg has 4 Te at 2.88 Å [HgTe₄ tetrahedron, angles 105 to 112°]. In1 has 4 Te at 2.84 Å [InTe₄ tetrahedron, angles 103 to 113°]. In2 has 4 Te at 2.86 Å [InTe₄ tetrahedron, angles 104 to 122°]. Te has 2 In at 2.84 and 2.86 Å and 1 Hg at 2.88 Å.", "Formation energy: −0.257 eV per atom, from β-Hg (space group I4/mmm; optB88-vdW puts this form 26 meV per atom lower than α-Hg), tetragonal In (space group I4/mmm) and trigonal Te (space group P3_121).", "Magnetism: no moments survive from a start with parallel spins.", "Band gap (optB88-vdW): 0.38 eV, direct, at Γ. Spin–orbit coupling, which is left out, may narrow or close this gap. In our tests on 257 tellurides, pooled over methods from PBE and r²SCAN to hybrids and G₀W₀, it took 0.2 eV off the gap in the median, and up to 0.6."]}, "run_times": {"this_calculation": ["VASP, optB88-vdW single point, 2 runs (7 atoms): 43 s (16 k-points, spin-polarised, light settings) and 60 s (128 k-points) on 16 vCPUs (Intel Xeon).", "The learned potential PET-OMat, finite-difference Hessian to precondition DFT's relaxation, 2 runs (7 atoms): 8 to 11 s each on 4 vCPUs (Intel Xeon).", "VASP, optB88-vdW relaxation, 2 runs (7 atoms): 1.8 min (36 k-points, 4 steps) and 2.6 min (75 k-points, 3 steps) on 16 vCPUs (AMD EPYC).", "VASP, optB88-vdW single point with band energies (7 atoms, 75 k-points, bands at 86 k-points): 1.9 min on 16 vCPUs (Intel Xeon).", "Together these used 2.2 vCPU-hours."]}}